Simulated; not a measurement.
{"formula": "Ag2ZnSiTe4", "space_group": "I-4", "property": "self-trapping of a carrier as a small polaron", "of": {"carrier": "electron"}, "method": {"name": "r²SCAN+rVV10 supercell at one k-point, searched from several distortions in PBEsol, with the carrier's self-interaction avoided by taking its energy from an orbital of the distorted, neutral cell and its forces from a run with a twentieth of it, and corrected for the cell's size", "program": "VASP 6.6.1, with our DFT code for the permittivities, and pydefect 0.10.1 for the correction", "known_error": "In 34 cases in oxides and halides, of which only three were free holes, it agreed with measurement on whether a carrier traps itself."}, "notes": ["A starting distortion around a single atom was calculated for Si and Ag, and for no other element.", "Only a few of the crystal's bonds and sites were distorted, so a trap elsewhere isn't ruled out.", "The values leave out spin–orbit coupling.", "The remaining notes are on the crystal's structure and ground state.", "r²SCAN+rVV10 puts Cu's and Ag's filled d levels too high, so such a compound's gap is typically 0.6 to 1.1 eV too narrow, and can close.", "With spin–orbit coupling a gap in r²SCAN+rVV10 is usually too narrow, so it needn't be nearer the real one than the gap without."], "values": {"trapping_energy_eV": 0.0}, "structure": {"cell": {"a": 6.303, "c": 11.82}, "sites": [["Ag", "2a", 0, 0, 0], ["Ag", "2c", 0, 0.5, 0.25], ["Zn", "2b", 0, 0, 0.5], ["Si", "2d", 0, 0.5, 0.75], ["Te", "8g", 0.2242, 0.2593, 0.627]], "relaxed_in": "r²SCAN+rVV10", "starting_structure": "a calculated one, made by putting other elements into a structure from the Materials Project or the Crystallography Open Database and relaxing it with the learned potential PET-OMat"}, "ground_state": {"method": "r²SCAN+rVV10", "program": "our DFT code", "energy_above_hull_meV_per_atom": 0, "magnetic_order": "none"}, "notes_on_the_results": {"notes": ["The supercell has 48 atoms, and its images lie 11.6 Å apart. In that cell, at one mean-value k-point, away from Γ, VASP relaxed three starting distortions with PBEsol, in which none bound the electron, and then the likeliest of them with r²SCAN+rVV10. In r²SCAN+rVV10, at that k-point, the undistorted cell's lowest empty orbital is 60% on Te, 26% on Si and 12% on Ag, counting only what lies within spheres about the atoms, which would miss much of it if it is s-like.", "No self-trapped electron was found. Held on and around one Si (one with 4 Te neighbours), it costs 0.36 eV more than a free electron at the conduction-band bottom, and is on the verge of spreading out. So the trapping energy is given as 0. A large polaron, wider than the cell, isn't ruled out."]}, "run_times": {"this_property": ["Our DFT code, r²SCAN single point, 2 runs (8 atoms): 7 s (36 k-points) and 16 s (200 k-points) on 4 vCPUs (Intel Xeon).", "Our DFT code, r²SCAN single point with band energies, 2 runs (8 atoms, 36 k-points): 11 s (bands at 18 k-points) and 23 s (bands at 62 k-points) on 4 vCPUs (Intel Xeon).", "Our DFT code, r²SCAN DFPT Γ-point phonons, permittivity and Born charges with their ground state (8 atoms, 5×5×5 k-mesh, 6×6×6 k-mesh for the field's response in a reduced basis): 12 min on 16 vCPUs (Intel Xeon).", "pydefect, finite-size charge corrections, 2 runs: 2 s each on 4 vCPUs (Intel Xeon)."]}}